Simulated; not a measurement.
{"formula": "MgSn2O5", "space_group": "Cmcm", "property": "elastic stiffness", "method": {"name": "r²SCAN, from the stresses under strains of about 1% with the atoms relaxed, at 0 K", "program": "dft", "known_error": "In our tests of r²SCAN on semiconductors and insulators without moments, the bulk modulus was typically 6% from the measured one (167 crystals), and the shear modulus 4%, mostly too high (57)."}, "notes": ["The constants are the independent ones, in Voigt's notation, with x along a and y in the plane of a and b.", "The first three moduli are a polycrystal's, as Hill's means of Reuss's and Voigt's bounds, and they give the sound speeds and the Debye temperature. The hydrostatic bulk modulus is a single crystal's, in the limit of zero pressure. The minimum conductivity is Cahill's estimate of what vibrations alone would carry in the same solid fully disordered, at high temperature, and isn't the crystal's.", "An elastically stable crystal can still have unstable vibrations.", "The values leave out spin–orbit coupling.", "The remaining notes are on the crystal's structure and ground state.", "The gap in r²SCAN is typically 20 to 30% too narrow, by our tests."], "values": {"bulk_modulus_GPa": 153, "shear_modulus_GPa": 66.8, "young_modulus_GPa": 175, "poisson_ratio": 0.31, "elastically_stable": true, "elastic_constants_GPa": {"C11": 253, "C12": 120, "C13": 93.6, "C22": 276, "C23": 78.3, "C33": 263, "C44": 69.6, "C55": 78.7, "C66": 36.7}, "density_g_per_cm3": 5.46, "hydrostatic_bulk_modulus_GPa": 152, "bulk_modulus_bounds_GPa": [152, 153], "shear_modulus_bounds_GPa": [63.3, 70.4], "universal_anisotropy_index": 0.56, "bulk_over_shear_modulus": 2.28, "young_moduli_along_x_y_z_GPa": [186, 214, 223], "linear_compressibilities_along_x_y_z_per_TPa": [2.09, 2.02, 2.46], "longitudinal_sound_speed_km_per_s": 6.65, "transverse_sound_speed_km_per_s": 3.5, "mean_sound_speed_km_per_s": 3.91, "debye_temperature_K": 495, "minimum_lattice_thermal_conductivity_W_per_m_K": 1.4}, "structure": {"cell": {"a": 3.941, "b": 10.319, "c": 10.214}, "sites": [["Mg", "4c", 0, 0.1877, 0.25], ["Sn", "8f", 0, 0.1356, 0.5666], ["O", "4c", 0, 0.7745, 0.25], ["O", "8f", 0, 0.0516, 0.1151], ["O", "8f", 0, 0.3059, 0.0642]], "relaxed_in": "r²SCAN", "starting_structure": "a calculated one from the Materials Project"}, "ground_state": {"method": "r²SCAN", "program": "dft", "energy_above_hull_meV_per_atom": 57, "magnetic_order": "none"}, "run_times": {"this_property": ["r²SCAN relaxation in a fixed cell for the elastic constants, 4 runs (16 atoms, 80 k-points): from 25 s (4 steps) to 53 s (5 steps) on 4 vCPUs (Intel Xeon), summing to 2.8 min.", "r²SCAN relaxation in a fixed cell for the elastic constants, 3 runs (16 atoms, 80 k-points): from 8 s (3 steps) to 22 s (5 steps) on 16 vCPUs, summing to 44 s.", "Together these used 23 vCPU-minutes."]}}